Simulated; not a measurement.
{"formula": "Y4Cu2AuZn", "space_group": "R-3m", "property": "Mössbauer parameters", "of": {"nucleus": "197Au"}, "method": {"name": "r²SCAN", "program": "dft", "known_error": "Those of linear gold(I) were 11 to 38% too small, and those of square-planar gold(III) up to 1.9 mm/s off, most of all where the measured one is near zero."}, "notes": ["Spin–orbit coupling is left out, which can move the gradients at and beside Au. In our tests it moved some heavy elements' by next to nothing, and Bi's in Bi₂Se₃ by over half.", "The line was fitted to shifts from −1.47 to +2.45 mm/s, so one outside that range may be further off."], "values": {"sites": {"Au": {"isomer_shift_mm_per_s": null, "quadrupole_splitting_mm_per_s": 0.08, "Vzz_1e21_V_per_m2": 0.73, "asymmetry": 0, "Vzz_axis": "along c (towards a neighbouring Y)"}}}, "structure": {"cell": {"a": 4.971, "c": 24.512}, "sites": [["Y", "6c", 0, 0, 0.1246], ["Y", "6c", 0, 0, 0.3751], ["Cu", "6c", 0, 0, 0.2444], ["Au", "3a", 0, 0, 0], ["Zn", "3b", 0, 0, 0.5]], "relaxed_in": "r²SCAN", "starting_structure": "a calculated one from the Alexandria database"}, "ground_state": {"method": "r²SCAN", "program": "dft", "energy_above_hull_meV_per_atom": 22, "magnetic_order": "none"}, "notes_on_the_results": {"notes": ["The parameters are for atoms at rest. Velocities are for the γ ray of 77.3 keV. The splitting has the sign of eQVzz, for the ground level's tabulated quadrupole moment Q of +547 mb (Stone, IAEA, INDC(NDS)-0833, 2021).", "At Au the isomer shift comes out as +6.50 mm/s.", "At Au, a coarser mesh of k-points changes the quadrupole splitting by 0.02 mm/s.", "By Löwdin's projections in the DFT code, Au's d orbitals hold 9.56 electrons, and dxy + dx²−y² − (dxz + dyz)/2 − dz² is 0.00, with z along the axis of Vzz. These counts move charge from anions to cations, so they compare only between sites with like neighbours, and to about 0.03 electron. A positive imbalance makes Vzz more positive, but uneven p orbitals, which aren't counted, often outweigh it.", "The isomer shift is against a source in Pt, from the density at the nucleus by a straight line that is fitted to the measured shifts of 12 sites. It misses those by nearly a fifth of their range, so the shift isn't given as a value."]}, "run_times": {"this_property": ["r²SCAN single point with electric field gradients (8 atoms, 2,704 k-points): 82 s on 4 vCPUs (Intel Xeon).", "r²SCAN single point with electric field gradients on a coarser k-mesh as a check (8 atoms, 1,323 k-points): 68 s on 4 vCPUs (Intel Xeon).", "r²SCAN single point (8 atoms, 500 k-points): 15 s on 4 vCPUs (Intel Xeon).", "Together these used 11 vCPU-minutes."]}}